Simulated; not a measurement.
{"formula": "YPS", "space_group": "Pnma", "property": "point defect", "of": {"defect": "F on S's site", "site": ["S", "4c", 0.0089, 0.25, 0.3162]}, "method": {"name": "r²SCAN supercell at one k-point, searched from several starting structures in PBEsol, corrected for its size, and set against HSE06's band edges", "program": "VASP 6.6.1, with our DFT code for the band edges and the permittivity, and pydefect 0.10.1 for the correction"}, "notes": ["F₂ is taken as no richer than at 1000 K and 1 bar, and all else is at 0 K.", "Only the nearest neighbours are listed, so longer bonds may be left out."], "caution": "Some of these results are doubtful; see the notes after them.", "values": {"host_band_gap_eV": 0.9, "stable_charges": [1, 0], "transition_levels": [{"charges": "+1/0", "above_valence_band_eV": 0.89, "below_conduction_band_eV": 0.02, "kind": "shallow donor"}], "formation_energy_with_fermi_level_at_valence_band_top_eV": {"+1": 0.28, "0": 1.17}, "formation_energy_with_fermi_level_in_mid_gap_eV": 0.73, "growth_for_these_energies": {"favours_the_defect": "most", "chemical_potentials_from_elements_at_0_K_eV": {"F": -4.75, "S": -1.67}, "in_equilibrium_with": ["solid YP₅ from the Materials Project", "solid YP from the Materials Project", "solid YF₃ from the Materials Project"]}}, "structure": {"cell": {"a": 5.378, "b": 5.335, "c": 16.744}, "sites": [["Y", "4c", 0.0124, 0.25, 0.147], ["Y", "4c", 0.4855, 0.25, 0.8619], ["P", "8d", 0.2043, 0.5386, 0.9972], ["S", "4c", 0.0089, 0.25, 0.3162], ["S", "4c", 0.4867, 0.25, 0.6888]], "relaxed_in": "r²SCAN", "starting_structure": "a calculated one from the Materials Project"}, "ground_state": {"method": "r²SCAN", "program": "our DFT code", "energy_above_hull_meV_per_atom": 0, "magnetic_order": "none"}, "notes_on_the_results": {"notes": ["Charges from +1 to −1 were calculated, in a supercell of 96 atoms whose images lie 10.8 Å apart. There, at one mean-value k-point, away from Γ, VASP relaxed eleven defect structures with PBEsol, and then, with r²SCAN, the best at each charge that the defect held. A relaxation stops, often at its first step in the second functional, once it is predicted to gain under 4 meV more in the first or 8 meV in the second, and that gain is counted. One that runs out of steps may have up to 50 meV left. The size correction (after Kumagai and Oba) uses a static permittivity of 15.5 to 19.5 by axis, from our DFT code's perturbation theory with r²SCAN. That functional gives this crystal a direct gap of only 0.55 eV, so the permittivity is a rough one, from a coarse k-mesh that avoids the points of high symmetry. Of two sites it is on the one that is lowest at a charge of +1, by 0.03 eV in PBEsol. Its other charges were started only there, and on another site its levels may differ.", "Aligned by the mean electrostatic potential, HSE06's valence-band top lies 0.25 eV below r²SCAN's, and its conduction-band bottom 0.13 eV above r²SCAN's, whose gap is 0.52 eV with the supercell's settings. Unless it is said below, a deep level stays put while those edges move, so its depth changes by that edge's shift.", "The level (+1/0) is shallow: no deeper state of its electron was found by a search that began in PBEsol, and a hydrogen-like model with a calculated band mass of 0.34 free-electron masses binds it by roughly 0.015 eV.", "At a charge of +1, it has 2 Y at 2.34 to 2.41 Å, where S had 5 Y at 2.74 to 2.83 Å (of which 3 Y are now 3.09 to 3.17 Å away), and lies 0.4 Å off the site.", "At a charge of −1 the extra electrons spread widely from each of the search's usual starting structures that settled in PBEsol, whose conduction band lies too low. So four distorted starting structures were relaxed again at a k-point where that band lies 0.31 eV higher. The lowest structure that kept those electrons localised wasn't the best at that charge back at the usual k-point. A DX centre isn't ruled out.", "With the Fermi level at the valence-band top, the formation energy is 2.99 eV at a charge of −1. By these runs that charge is never stable, and in a larger cell the defect may not keep it.", "The remaining notes are on the crystal's structure and ground state.", "At its size, the gap in r²SCAN is typically 20 to 40% too narrow, by our tests, and can be under half the real one."], "on_the_method": {"known_error": "Twenty donors' levels were 0.15 eV from measured ones on average, but the seven deeper than 0.1 eV were 0.4 off and the worst 1.4; formation energies were 0.5 eV off for Schottky and Frenkel pairs, nearly all in halides, and a like calculation of neutral oxygen vacancies was 0.8 eV off."}}, "run_times": {"this_property": ["Our DFT code, r²SCAN single point (24 atoms, 18 k-points): 8 s on 4 vCPUs (AMD EPYC 9R45).", "Our DFT code, HSE06 single point with band energies (24 atoms, 36 k-points, bands at 3 k-points): 4.9 min on 32 vCPUs (Intel Xeon).", "Our DFT code, r²SCAN single point with band energies (24 atoms, 36 k-points, bands at 4 k-points): 21 s on 4 vCPUs (Intel Xeon).", "Our DFT code, r²SCAN DFPT permittivity and Born charges with their ground state (24 atoms, 18 k-points): 3.3 min on 16 vCPUs (Intel Xeon).", "Our DFT code, r²SCAN DFPT Γ-point phonons with their ground state (24 atoms, 18 k-points): 28 min on 16 vCPUs (Intel Xeon).", "pydefect, finite-size charge corrections, 19 runs: 2 to 4 s each on 4 vCPUs (AMD EPYC), summing to 52 s.", "Its runs, timed or not, include those on the perfect crystal, and any on an element, but not those behind its hull of competing phases."]}}